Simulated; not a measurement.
{"formula": "Sc2SeS2", "space_group": "Immm", "property": "point defect", "of": {"defect": "N on S's site"}, "method": {"name": "r²SCAN supercell at one k-point, searched from several starting structures in PBEsol, corrected for its size, and set against HSE06's band edges", "program": "VASP 6.6.1, with our DFT code for the band edges and the permittivity, and pydefect 0.10.1 for the correction", "known_error": "Twenty-four acceptors' levels were 0.26 eV from measured ones on average, and mostly too deep, and localised holes were up to 0.8 eV too deep; formation energies were 0.5 eV off for Schottky and Frenkel pairs, nearly all in halides, and a like calculation of neutral oxygen vacancies was 0.8 eV off."}, "notes": ["Charges from +3 to −1 were calculated, in a supercell of 50 atoms whose images lie 10.9 Å apart. There, at one mean-value k-point, away from Γ, VASP relaxed 19 defect structures with PBEsol, and then, with r²SCAN, the best at each charge that the defect held. A relaxation stops, often at its first step in the second functional, once it is predicted to gain under 4 meV more in the first or 8 meV in the second, and that gain is counted. One that runs out of steps may have up to 50 meV left. The size correction (after Kumagai and Oba) uses a static permittivity of 15 to 22 by axis.", "N₂ is taken as no richer than at 1000 K and 1 bar, and all else is at 0 K.", "Only the nearest neighbours are listed, so longer bonds may be left out.", "The remaining notes are on the crystal's structure and ground state.", "The gap in r²SCAN is typically 20 to 30% too narrow, by our tests."], "caution": "Some of these results are doubtful; see the notes after them.", "structure": {"cell": {"a": 3.765, "b": 5.112, "c": 11.86}, "sites": [["Sc", "4i", 0, 0, 0.1631], ["Se", "2b", 0, 0.5, 0.5], ["S", "4j", 0.5, 0, 0.3098]], "relaxed_in": "r²SCAN", "starting_structure": "a calculated one, made by putting other elements into a structure from the Materials Project or the Crystallography Open Database and relaxing it with the learned potential PET-OMat"}, "values": {"host_band_gap_eV": 2.13, "stable_charges": null, "transition_levels": [{"charges": "+2/+1", "above_valence_band_eV": null, "below_conduction_band_eV": null}, {"charges": "+1/0", "above_valence_band_eV": null, "below_conduction_band_eV": null}, {"charges": "0/-1", "above_valence_band_eV": 0.14, "below_conduction_band_eV": 1.98, "kind": "hole localised at the defect"}], "formation_energy_with_fermi_level_at_valence_band_top_eV": {"+2": 1.94, "+1": null, "0": 2.09, "-1": 2.24}, "formation_energy_with_fermi_level_in_mid_gap_eV": 1.17, "growth_for_these_energies": {"favours_the_defect": "most", "chemical_potentials_from_elements_at_0_K_eV": {"N": -1.03, "S": -1.44}, "in_equilibrium_with": ["the phases into which the crystal would decompose, in its place", "N₂ gas at 1000 K and 1 bar", "solid Sc₂S₃ from the Materials Project", "solid ScN from the Materials Project"]}, "unpaired_electrons": {"+2": 1, "+1": 0, "0": 1, "-1": 0}}, "ground_state": {"method": "r²SCAN", "program": "our DFT code", "energy_above_hull_meV_per_atom": 13, "magnetic_order": "none"}, "notes_on_the_results": {"notes": ["Aligned by the mean electrostatic potential, HSE06's valence-band top lies 0.27 eV below r²SCAN's, and its conduction-band bottom 0.28 eV above r²SCAN's, whose gap is 1.59 eV with the supercell's settings. Unless it is said below, a deep level stays put while those edges move, so its depth changes by that edge's shift.", "At the level (0/−1) the hole is localised on a single Se (one with 4 Sc neighbours). Its energy is taken from the orbital that it empties, in the distorted cell with that orbital filled, since r²SCAN would spread it out, and moves with the valence-band top from r²SCAN to HSE06.", "At a charge of −1, it has 4 Sc at 2.12 to 2.15 Å, where S had 4 Sc at 2.57 Å, and lies 0.4 Å off the site. At a charge of +2, with one unpaired electron and 60% of the atoms' spin on one N, it has 1 S at 1.67 Å and 2 Sc at 2.11 to 2.14 Å, where S had 4 Sc at 2.57 Å (of which 2 Sc are now 3.48 to 4.54 Å away), and lies 1.9 Å off the site. At a charge of 0 the defect has the localised hole. 65% of its orbital is on one Se. The Se's 4 bonds to Sc, of 2.68 to 2.84 Å, lengthen by between 0.07 and 0.14 Å.", "At a charge of +1 it or the atoms near it can rearrange, but the best such structure that was found misses being stable by 0.41 eV where it comes nearest: it has 1 S at 1.77 Å and 2 Sc at 2.06 to 2.12 Å, where S had 4 Sc at 2.57 Å (of which 2 Sc are now 4.15 to 4.91 Å away), and lies 2.3 Å off the site.", "These energies put the crystal 13 meV per atom above its competing phases of other formulas, which is within the functional's error, so it is taken as level with them, which narrows the chemical potentials' range or fixes them.", "These further numbers aren't settled. The distortion that traps the hole costs 0.43 eV, so that its light would peak at 1.55 eV.", "The closed shell at a charge of +1 came out unstable beside a stable open one, from whose structure it wasn't started. So a lower form or spin of it may have been missed, and its energy and levels aren't settled.", "These numbers aren't settled, and are only for information. The charges that came out stable are +2, 0 and −1. With the Fermi level at the valence-band top, the formation energy came out at 2.43 eV at a charge of +1. Counted from the valence-band top, the runs put the level (+2/0) at 0.08 eV."]}, "run_times": {"this_property": ["Our DFT code, r²SCAN single point (5 atoms, 72 k-points): 5 s on 4 vCPUs (AMD EPYC).", "Our DFT code, HSE06 single point with band energies (5 atoms, 72 k-points, bands at 3 k-points): 80 s on 16 vCPUs (AMD EPYC).", "Our DFT code, r²SCAN single point with band energies (5 atoms, 243 k-points, bands at 4 k-points): 9 s on 4 vCPUs (AMD EPYC).", "Our DFT code, r²SCAN DFPT Γ-point phonons, permittivity and Born charges with their ground state (5 atoms, 144 k-points, further k-points of its own for the field's response): 17 s on 16 vCPUs (AMD EPYC).", "pydefect, finite-size charge corrections, 28 runs: 1 to 4 s each on 4 vCPUs, summing to 78 s.", "Its runs, timed or not, include those on the perfect crystal, and any on an element, but not those behind its hull of competing phases."]}}